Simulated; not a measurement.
{"formula": "Fe4Te3Se", "space_group": "P1", "property": "band gap", "method": {"name": "HSE06, without phonons or spin–orbit coupling, but for the values that name the coupling", "program": "dft", "known_error": "In our tests on 44 magnetic insulators of 3d metals, HSE06 missed the measured gap, mostly an edge of absorption, by 0.7 eV on average, and was usually too wide."}, "notes": ["Whether the gap is direct is judged in the zone of the magnetic cell, which is twice as large as the crystal's primitive cell and folds its bands.", "HSE06 can open a false gap in a magnetic chalcogenide, pnictide or intermetallic compound of V, Cr, Fe, Co or Ni that is really a metal, or make a real gap far too wide: in one of our tests three times the measured one.", "That is with the moments along c, and is only an estimate, since a magnet's band edges may be other states in the two methods.", "The remaining notes are on the crystal's structure and ground state.", "In square sheets of Fe in tetrahedra, r²SCAN gives moments that are too large, and often a gap. Real crystals with such sheets are mostly metals, with smaller moments or, as in FeSe and LiFeAs, no magnetic order.", "r²SCAN+rVV10 can choose the wrong magnetic order, or give one to a crystal that really has none."], "caution": "The crystal's structure or ground state is in some doubt; see the notes after the results.", "values": {"band_gap_eV": 1.5, "gap_type": "direct", "least_direct_gap_eV": 1.5, "band_gap_with_spin_orbit_eV": 1.49}, "structure": {"cell": {"a": 3.953, "b": 6.256, "c": 7.76, "alpha": 89.13, "beta": 88.26, "gamma": 87.98}, "sites": [["Fe", "1a", 0, 0, 0], ["Fe", "1a", 0.0315, 0.0142, 0.5096], ["Fe", "1a", 0.4672, 0.9983, 0.7474], ["Fe", "1a", 0.5069, 0.0008, 0.2634], ["Te", "1a", 0.4859, 0.269, 0.0021], ["Te", "1a", 0.5261, 0.29, 0.5003], ["Te", "1a", 0.9719, 0.7225, 0.7546], ["Se", "1a", 0.0191, 0.7777, 0.2602]], "relaxed_in": "r²SCAN+rVV10", "starting_structure": "a calculated one from the Materials Project"}, "ground_state": {"method": "r²SCAN+rVV10", "program": "dft", "energy_above_hull_meV_per_atom": 0, "band_gap_eV": 0.55, "band_gap_with_spin_orbit_eV": 0.54, "magnetic_order": "antiferromagnetic"}, "notes_on_the_results": {"notes": ["The gap with spin–orbit coupling is HSE06's, less the 0.01 eV that the coupling takes from the gap in r²SCAN+rVV10 on this structure.", "The remaining notes are on the crystal's structure and ground state.", "The crystal's relaxation began in space group Pmm2 with 8 atoms in the primitive cell, and didn't keep that symmetry."]}, "run_times": {"this_property": ["HSE06 single point with band energies (16 atoms, 24 k-points, bands at 8 k-points, spin-polarised): 2.3 min on 16 vCPUs (AMD EPYC)."]}}